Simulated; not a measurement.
{"material": "I4/mmm TaNi₂(110) on Fm-3m LaMg₃(111)", "family": "joints between two conductors", "design": {"substrate": "LaMg3", "film": "TaNi2", "fit": 1}, "method": "One abrupt interface between two stoichiometric slabs in vacuum, at 0 K, with the film strained to the substrate. Indices are on the axes of each space group's standard setting. Each crystal was relaxed beforehand in r²SCAN+rVV10 in VASP. The learned potential PET-MAD ranked its faces and endings, and with D3 chose the arrangement, and but for magnetic metals and some other magnets set the film's thinning and inner displacements and each slab's far face, which DFT holds as they are. r²SCAN+rVV10 in our DFT code (PAW, 480 eV, dipole correction) relaxed up to 6 Å on each side of the interface, and the same atoms of each slab alone, for up to three pairs of endings. The values are those of the pair with the highest work of separation less the cost of its two cuts, which is the potential's less what the bare slabs gain in DFT.", "check_against_measurements": {"summary": "The works were compared with published values for 30 pairs. The 6 pairs of solid elements, whose values rest on estimated surface energies, were 0.27 J/m² off (root mean square), but the 24 of a metal on a carbide, nitride or boride, mostly measured as liquid drops and then raised by 28% (the median by which the solid metals' calculated surface energies exceed their liquids' measured surface tensions), were 1.3 J/m² too high on average, and their differences hardly beat predicting none (1.15 against 1.26 J/m²). The work functions of 41 faces, nearly all of elements, were 0.31 eV off, and 0.11 eV too low on average. Works between other compounds, and the distance, are unchecked. About a fifth of the library was added after this comparison: most of its magnets, ordered alloys and semimetals, every crystal of over 24 atoms, and those with Pr, Nd or a noble gas.", "properties": {"work of separation": {"bar": "missed, with an error in a change of 1.18 J/m², against a bar of 0.45 and 1.44 for predicting no change", "least_change_taken_as_resolved": "1.45 J/m²"}, "contact potential": {"bar": "missed, with an error in a change of 0.41 eV, against a bar of 0.30 and 0.82 for predicting no change", "least_change_taken_as_resolved": "0.45 eV"}}}, "warnings": ["Nothing tests how far the two crystals would react in time, or whether this interface could be grown. Other faces, endings or oxygen contents can give very different values."], "caution": "Some of these results are doubtful; see the notes after them.", "substrate": {"formula": "LaMg3", "space_group": "Fm-3m", "lattice_lengths_A": [7.47, 7.47, 7.47], "face": "(111)", "cells_in_the_ending": 1, "outer_planes_before_relaxing": "La, Mg at 1.1 Å, Mg at 2.2 Å", "on_the_relaxed_bare_face": "each element's outermost atom lies at a depth of 0.0 Å for Mg and 1.1 Å for La", "bare_work_function_eV": 3.37}, "film": {"formula": "TaNi2", "space_group": "I4/mmm", "lattice_lengths_A": [3.135, 3.135, 7.807], "face": "(110)", "cells_in_the_ending": 1, "outer_planes_before_relaxing": "TaNi₂, TaNi₂ at 2.2 Å", "on_the_relaxed_bare_face": "each element's outermost atom lies at a depth of 0.0 Å for Ta and 0.1 Å for Ni", "note": "The lattice lengths are the unstrained crystal's, and the bare levels the strained film's.", "bare_work_function_eV": 4.84}, "fit": "4 cells of TaNi₂(110) on 3 of LaMg₃(111), with [1-11] along [1-21], in 72.5 Å² and 108 atoms; the film is strained by +3.2% and +1.5% in the plane and −1.1% along its normal", "values": {"work_of_separation_J_per_m2": 2.8, "shortest_distance_across_A": 2.48, "contact_potential_eV": 1.47}, "standard_errors": {}, "definitions": {"work_of_separation_J_per_m2": "The energy to part the interface into two relaxed slabs, with the film still strained.", "shortest_distance_across_A": "The shortest distance between an atom of the substrate and one of the film.", "contact_potential_eV": "The film's work function less the substrate's, on the bare faces that join."}, "search": ["the learned potential PET-MAD, with D3's dispersion, relaxed 30 placings of 3 pairs of endings, and has a work of separation of 3.03 J/m² for this one", "LaMg₃ ends, before relaxing and in one cell of its face, in La, Mg at 1.1 Å, Mg at 2.2 Å", "TaNi₂ ends, before relaxing and in one cell of its face, in TaNi₂, TaNi₂ at 2.2 Å"], "other_endings": ["in the same DFT with LaMg₃ ending in Mg, La at 1.1 Å, Mg at 2.2 Å, which ranks 0.21 J/m² behind: contact potential +1.11 eV and work of separation 2.63 J/m², with a bare work function of 3.73 eV for LaMg₃ and Ni–Mg nearest across (its joined cell's furthest atom, of Mg, moved 0.48 Å)", "in the same DFT with LaMg₃ ending in Mg, Mg at 1.1 Å, Mg at 2.2 Å, which ranks 0.43 J/m² behind: contact potential +2.02 eV and work of separation 2.38 J/m², with a bare work function of 2.82 eV for LaMg₃ and Ni–Mg nearest across (its joined cell's furthest atom, of Mg, moved 1.56 Å; less sure, for a rearranged joined cell)"], "bonding": "shortest distance across 2.48 Å (Ni–Mg, the film's atom first); contacts within 1.17 times their covalent radii and 0.7 Å of both atoms' shortest: Ni–Mg 8.3 per nm² at 2.48–2.97 Å, Ni–La 5.5 per nm² at 2.61–3.23 Å, Ta–Mg 5.5 per nm² at 3.07–3.11 Å, Ta–La 2.8 per nm² at 3.28 Å", "structure": {"cell_A": [[0.0, 9.148, 0.0], [-7.923, -4.574, 0.0], [0.0, 0.0, 38.4]], "symbols": "Mg Mg Mg La Mg Mg Mg La Mg Mg Mg La Mg Mg Mg La Mg Mg Mg La Mg Mg Mg La Mg Mg Mg La Mg Mg Mg La Mg Mg Mg La Ta Ni Ni Ta Ni Ni Ta Ni Ni Ta Ni Ni Ta Ni Ni Ta Ni Ni Ta Ni Ni Ta Ni Ni Ta Ni Ni Ta Ni Ni Ta Ni Ni Ta Ni Ni Ta Ni Ni Ta Ni Ni Ta Ni Ni Ta Ni Ni Ta Ni Ni Ta Ni Ni Ta Ni Ni Ta Ni Ni Ta Ni Ni Ta Ni Ni Ta Ni Ni Ta Ni Ni", "substrate_atoms": 36, "positions_from_the_learned_potential_A": [[-2.64, 1.53, 6.84], [-5.28, 3.05, 8.09], [-5.28, 0.0, 8.37], [-2.64, 1.53, 9.92], [-5.28, 3.05, 11.12], [-5.28, 0.0, 12.1], [-2.64, 1.52, 13.18], [-5.42, 3.16, 14.36], [-5.25, 0.0, 15.05], [-2.93, 1.54, 16.1], [-1.62, 3.48, 18.25], [-5.39, -0.17, 18.35], [-5.28, -3.04, 6.84], [-7.92, -1.52, 8.09], [-7.92, 4.58, 8.37], [-5.28, -3.04, 9.92], [-7.92, -1.52, 11.12], [0.0, 0.0, 12.1], [-5.28, -3.05, 13.18], [-0.02, 2.85, 14.66], [-0.08, 9.03, 16.29], [-5.11, -2.86, 16.21], [-7.24, -2.86, 18.5], [-5.16, 3.65, 18.24], [-7.92, 1.53, 6.84], [-2.64, 7.63, 8.09], [-2.64, 4.58, 8.37], [-7.92, 1.53, 9.92], [-2.64, -1.52, 11.12], [-2.64, 4.57, 12.1], [-7.92, 1.52, 13.18], [-2.5, 7.66, 14.4], [-2.66, 4.58, 15.52], [-7.64, 1.33, 16.13], [-2.12, 0.71, 18.63], [-1.78, 6.68, 18.36], [-2.13, 5.45, 31.56], [-0.8, 7.76, 31.53], [-3.47, -1.44, 31.53], [-4.12, 6.6, 29.43], [-2.79, -0.24, 29.44], [-1.49, 6.58, 29.44], [-2.13, 5.45, 27.25], [-0.8, 7.74, 27.25], [-3.46, -1.42, 27.25], [-4.01, 6.54, 25.08], [-2.6, -0.37, 25.06], [-1.29, 6.48, 25.07], [-2.16, 5.44, 22.9], [-0.93, 7.82, 22.91], [-3.57, -1.35, 22.9], [-4.04, 6.5, 20.75], [-2.66, -0.44, 20.74], [-1.25, 6.48, 20.87], [-2.13, 0.88, 31.56], [-0.8, 3.19, 31.53], [-3.47, 3.14, 31.53], [-4.12, 2.02, 29.43], [-2.79, 4.33, 29.44], [-1.49, 2.0, 29.44], [-2.13, 0.87, 27.25], [-0.8, 3.16, 27.25], [-3.46, 3.16, 27.25], [-4.01, 1.97, 25.07], [-2.61, 4.2, 25.07], [-1.29, 1.92, 25.05], [-2.14, 0.89, 22.88], [-0.92, 3.23, 22.85], [-3.57, 3.25, 22.86], [-3.94, 1.96, 20.74], [-2.65, 4.26, 20.61], [-1.25, 1.94, 20.69], [-6.1, 3.16, 31.56], [-4.76, 5.47, 31.53], [-7.43, -3.72, 31.53], [-0.16, 8.88, 29.43], [-6.75, -2.53, 29.44], [-5.45, 4.29, 29.44], [-6.09, 3.16, 27.25], [-4.77, 5.45, 27.25], [-7.42, -3.7, 27.25], [-0.06, 8.82, 25.07], [-6.57, -2.67, 25.09], [-5.26, 4.2, 25.06], [-6.13, 3.14, 22.9], [-4.89, 5.54, 22.92], [-7.53, -3.65, 22.89], [-0.03, 8.8, 20.71], [-6.54, -2.64, 20.84], [-5.29, 4.2, 20.84], [-6.1, -1.41, 31.56], [-4.76, 0.9, 31.53], [-7.43, 0.85, 31.53], [-0.16, 4.31, 29.43], [-6.75, 2.05, 29.44], [-5.45, -0.29, 29.44], [-6.09, -1.41, 27.25], [-4.77, 0.88, 27.25], [-7.42, 0.87, 27.25], [-0.07, 4.26, 25.07], [-6.57, 1.9, 25.06], [-5.24, -0.38, 25.09], [-6.13, -1.4, 22.96], [-4.84, 0.97, 22.95], [-7.51, 0.93, 22.85], [-0.02, 4.24, 20.7], [-6.58, 1.94, 20.6], [-5.26, -0.35, 20.93]], "relaxed_positions_A": [[-2.64, 1.53, 6.84], [-5.28, 3.05, 8.09], [-5.28, 0.0, 8.37], [-2.64, 1.53, 9.92], [-5.28, 3.05, 11.12], [-5.28, 0.0, 12.1], [-2.64, 1.52, 13.18], [-5.39, 3.13, 14.34], [-5.25, -0.01, 15.1], [-2.92, 1.51, 16.14], [-1.65, 3.45, 18.3], [-5.39, -0.16, 18.37], [-5.28, -3.04, 6.84], [-7.92, -1.52, 8.09], [-7.92, 4.58, 8.37], [-5.28, -3.04, 9.92], [-7.92, -1.52, 11.12], [0.0, 0.0, 12.1], [-5.28, -3.05, 13.18], [-0.04, 2.93, 14.57], [-0.08, 9.07, 16.2], [-5.18, -2.87, 16.22], [-7.24, -2.88, 18.51], [-5.24, 3.59, 18.27], [-7.92, 1.53, 6.84], [-2.64, 7.63, 8.09], [-2.64, 4.58, 8.37], [-7.92, 1.53, 9.92], [-2.64, -1.52, 11.12], [-2.64, 4.57, 12.1], [-7.92, 1.52, 13.18], [-2.56, 7.63, 14.39], [-2.69, 4.58, 15.56], [-7.65, 1.36, 16.12], [-2.08, 0.67, 18.69], [-1.83, 6.67, 18.34], [-2.09, 5.46, 31.62], [-0.75, 7.77, 31.58], [-3.42, -1.43, 31.58], [-4.07, 6.6, 29.49], [-2.74, -0.24, 29.5], [-1.44, 6.58, 29.5], [-2.09, 5.45, 27.31], [-0.76, 7.74, 27.3], [-3.41, -1.41, 27.3], [-4.01, 6.56, 25.13], [-2.62, -0.34, 25.12], [-1.31, 6.52, 25.12], [-2.14, 5.46, 22.95], [-0.9, 7.84, 22.95], [-3.54, -1.35, 22.95], [-4.02, 6.52, 20.79], [-2.64, -0.43, 20.84], [-1.23, 6.51, 20.9], [-2.09, 0.88, 31.62], [-0.75, 3.19, 31.58], [-3.42, 3.14, 31.58], [-4.07, 2.03, 29.49], [-2.74, 4.34, 29.5], [-1.44, 2.01, 29.5], [-2.09, 0.88, 27.31], [-0.76, 3.17, 27.3], [-3.41, 3.16, 27.3], [-4.01, 2.0, 25.13], [-2.63, 4.24, 25.12], [-1.3, 1.96, 25.11], [-2.11, 0.91, 22.94], [-0.89, 3.25, 22.89], [-3.54, 3.26, 22.91], [-3.91, 1.97, 20.79], [-2.61, 4.27, 20.72], [-1.24, 1.96, 20.77], [-6.05, 3.17, 31.62], [-4.71, 5.48, 31.58], [-7.38, -3.72, 31.58], [-0.11, 8.89, 29.49], [-6.7, -2.52, 29.5], [-5.41, 4.29, 29.5], [-6.05, 3.17, 27.31], [-4.72, 5.46, 27.3], [-7.37, -3.7, 27.3], [-0.05, 8.85, 25.13], [-6.6, -2.63, 25.14], [-5.27, 4.24, 25.12], [-6.1, 3.16, 22.95], [-4.85, 5.55, 22.96], [-7.49, -3.66, 22.93], [0.0, 8.81, 20.76], [-6.53, -2.62, 20.88], [-5.26, 4.23, 20.88], [-6.05, -1.4, 31.62], [-4.71, 0.91, 31.58], [-7.38, 0.85, 31.58], [-0.11, 4.31, 29.49], [-6.7, 2.05, 29.5], [-5.41, -0.28, 29.5], [-6.05, -1.41, 27.31], [-4.72, 0.88, 27.3], [-7.37, 0.88, 27.3], [-0.06, 4.28, 25.12], [-6.59, 1.94, 25.12], [-5.26, -0.33, 25.14], [-6.1, -1.39, 23.01], [-4.81, 0.98, 22.96], [-7.49, 0.93, 22.92], [0.01, 4.27, 20.75], [-6.55, 1.94, 20.73], [-5.23, -0.34, 20.96]], "largest_force_eV_per_A": 0.043}, "notes_on_the_results": {"warnings": ["The joined cell has rearranged, moving an atom of Mg in LaMg₃ by 3.7 Å, and another search could end elsewhere.", "Alone, the slab of LaMg₃ has rearranged, moving an atom of Mg by 3.6 Å. Its bare levels are that slab's, and the work is measured against it.", "In the joined cell, through much of the slab of LaMg₃, some distances between neighbours have changed by about 0.3 Å beyond any strain, so it may no longer have the structure that is named."]}, "run_times": ["structure search with the learned potential PET-MAD and D3 (108 atoms): 215 s on 16 vCPUs (Intel Xeon).", "r²SCAN+rVV10 relaxation of a slab in our DFT code, 7 runs (36 to 108 atoms): 52 to 469 s each on 16 vCPUs (AMD EPYC, Intel Xeon).", "r²SCAN+rVV10 single point of a slab in our DFT code, 7 runs (36 to 108 atoms): 50 to 288 s each on 16 vCPUs (Intel Xeon)."]}